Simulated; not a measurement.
{"formula": "IrO3", "space_group": "P6_322", "property": "surface energy and work function", "of": {"face": "(1 0 -1 1)", "terminations": ["O, with O at 0.48 Å, O at 1.00 Å and Ir at 1.24 Å beneath it as cut", "O, with O at 0.52 Å and Ir at 0.76 Å beneath it as cut"]}, "method": {"name": "r²SCAN on a slab", "program": "dft", "known_error": "In our r²SCAN tests, work functions were 0.2 eV too low on average and up to 0.7 (37 faces of 16 crystals), and five elements' mean surface energies within 21% of measurement; compounds' are untested."}, "notes": ["The surface stress is rough: in our test on one face of a metal, it went from 0.8 to 1.9 N/m with the mesh and the thickness.", "The cut breaks 10.7 Ir–O (1.90 Å) bonds per nm², for the two new faces together.", "The slab's two sides differ, so its energy and stress are their means, and any pair of numbers is in the order of the terminations.", "The slab is bare and stoichiometric. A learned potential (PET-OMat) chose its cut and starting positions, from which r²SCAN relaxed it, with its middle held. A reconstruction may have been missed, and no other thickness was tried.", "The values leave out spin–orbit coupling."], "caution": "Some of these results are doubtful; see the notes after them.", "values": {"mean_surface_energy_J_per_m2": 1.25, "work_function_eV": [7.29, 6.53], "mean_tensile_surface_stress_averaged_over_directions_N_per_m": 0.5, "outer_atoms_move_out_from_slab_middle_A": [{"O": -0.06}, {"O": 0.62}]}, "structure": {"cell": {"a": 4.719, "c": 4.338}, "sites": [["Ir", "2c", "1/3", "2/3", 0.25], ["O", "6g", 0.3378, 0, 0]], "relaxed_in": "r²SCAN", "starting_structure": "a calculated one from the Alexandria database", "slab": {"atoms": 32, "thickness_A": 11.9, "surface_cell": {"a": 4.72, "b": 6.41, "gamma": 68.4}}}, "ground_state": {"method": "r²SCAN", "program": "dft", "energy_above_hull_meV_per_atom": 106, "magnetic_order": "none"}, "notes_on_the_results": {"notes": ["Relaxing moves O atoms by up to 1.2 Å, so the values are of a face that has rearranged, and may no longer end as it was cut.", "Another cut of this face gives 1.2 J/m²."]}, "run_times": {"this_property": ["The learned potential PET-OMat, first guess at the structure, which DFT may not use (8 atoms): 10 s on 4 vCPUs (AMD EPYC).", "The learned potential PET-OMat, screening and relaxations of candidate slabs, 3 runs (at most 112 atoms): from 65 s (1 face) to 4.8 min (12 faces) on 16 vCPUs, summing to 7.8 min.", "r²SCAN relaxation in a fixed cell, 4 runs (cell with vacuum): from 38 s (24 atoms, 72 k-points, 6 steps) to 5.7 min (64 atoms, 32 k-points, 11 steps) on 16 vCPUs (Intel Xeon), summing to 13 min.", "r²SCAN single point, 6 runs: from 30 s (16 atoms, 1,260 k-points) to 2.7 min (32 atoms, 108 k-points, cell with vacuum) on 16 vCPUs (Intel Xeon), summing to 9.2 min.", "r²SCAN single point, 2 runs (8 atoms): 59 s (2,496 k-points) and 1.8 min (2,376 k-points) on 4 vCPUs (Intel Xeon).", "Together these used 8.1 vCPU-hours.", "These runs were for 4 cuts of its faces together."]}}